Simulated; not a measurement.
{"step": "Al(CH3CH(CH2)CH3)3* → Al(CH3CH(CH2)CH3)2* + CH3CH(CH2)CH3*", "covered_by": "dmap*, 3 in the cell, or 1.6 a nm²", "abbreviations": {"CH3CH(CH2)CH3": "isobutyl, C4H9", "dmap": "1-dimethylamino-2-propoxide, C5H12NO"}, "face": "θ-CuAl₂(001)", "about": "Part of a network of reactions for the thermal atomic layer deposition of CuAl2 on itself. The slab was cut from the crystal at rev-vdW-DF2's lattice (a = 6.044, c = 4.870 Å), and is 7.1 Å thick, with its lowest 55% of atoms held and Al outermost. In rev-vdW-DF2 it had the lowest surface energy of 29 endings of 9 low-index faces that aren't polar, each in its smallest cell, at chemical potentials midway between those of the film's equilibria with its two neighbouring solids. In rev-vdW-DF2's tests of this slab with Cl, CO and an adatom, a finer k-mesh than the energies' moved an energy of adsorption by up to 0.07 eV (5.8%), a wider cell (where the site was the same) by 0.02 eV (1.8%), and more held layers by 0.10 eV (8.0%), where the percentages are of those energies' mean size. The film is taken to be this form of the crystal, though it may grow in another, or be amorphous.", "method": "Plane-wave PAW DFT in our DFT code. rev-vdW-DF2 made the structures and vibrations, from starts that learned potentials proposed, and r²SCAN+rVV10, optB88-vdW and RPBE are single points on those structures. optB88-vdW is close kin to rev-vdW-DF2, so their agreement shows little. RPBE has no dispersion, so it binds large fragments too weakly, to the slab and to each other. A star marks what is adsorbed. Energies are electronic, with no zero-point energy unless they say so. PET-MAD ran with D3 dispersion. The slab is Al80Cu30, with its lowest 60 atoms held, in a cell of 1.83 nm² by 27.5 Å, with a dipole correction. Its k-mesh is 2×2 shifted for structures and 3×3 for energies, which are extrapolated from a Gaussian smearing of 0.2 eV. Each energy had a search for lower electronic states. rev-vdW-DF2's also tested for a magnet, and the other methods have spin only where it found one. In a bond or a structure the slab's atoms are marked (s) and the layer's (l), and z is from the slab's highest atom under the layer alone. Atoms count as bonded within 1.22 times the sum of their covalent radii plus 0.1 Å, and hollows of different stacking aren't told apart. Wavenumbers are with the slab held still, so by the reduced mass the stretch of a bond to one of its atoms is too low, by up to about half where that atom is much the lighter. The layer is held still too, so the stretch of a heavy atom's bond to one of its light atoms can be several times too low. The layer's copies are spectators, and whatever the equation names is added to them. Every structure has that same count, which stay whole on the slab but are arranged anew, and its energy is taken against the layer alone, as its own search arranged it, which needn't be the lowest way. What is added can squeeze the spectators into the rest of a small cell, which can cost more than on a wide face at this coverage. Only a metal atom that is added, bare or in a complex, may bond to spectators, and not if one of its ligands is their like. Any other bond to one counts as another species, and so as another step. Whether such a layer would form, or last at a process's temperature, isn't tested here. Each reactant and product is at its lowest found, in a cell of its own with the whole layer. But Al(CH3CH(CH2)CH3)3* was sought by landing the free molecule, so a lower form may lie behind a barrier. A path may pass through such a form, and the values still count from the given one.", "the_layer_alone_in_rev-vdW-DF2": {"copies_by_their_bonds": {"N to 1 Al; O to 2 Al": 3}}, "search": "The learned potential PET-MAD began 18 scans and 40 guesses with the bonds half made, tried tops in 96 further arrangements of the spectators, and refined the lowest. DFT tried 3 of its lowest paths, and a lower one may exist. Moves between sites, of the spectators too, are taken to be faster than the step.", "known_errors": ["Against 15 barriers of small molecules on Ru, Rh, Ir and NiAl, derived from measurements (three are those of functionals that match molecular beams, one of them RPBE), the mean absolute error was 0.41 eV (46% of the mean size) in rev-vdW-DF2, 0.50 (55%) in r²SCAN+rVV10, 0.35 (39%) in optB88-vdW and 0.16 (18%) in RPBE. On average rev-vdW-DF2 put the 7 from the gas 0.56 eV (77%) too low, the 5 splittings on the surface 0.29 eV (31%) too low and the 3 recombinations 0.28 eV (22%) too high. In rev-vdW-DF2, 29 differences between them of over 0.2 eV (0.87 on average) were 58% off, and 86% had the right sign. So rev-vdW-DF2 missed our pass mark (0.2 eV and 25%, with differences under 50% off and 85% right in sign). RPBE met it. Trends between faces are barely tested. No measured case had a halogen, a precursor or a large ligand, or was on Mo or a silicide.", "In all 26 whole reactions that were checked against tabulated enthalpies (of metal halides, carbonyls and RuO₄), all four methods put the way from the gaseous precursor to the film too far uphill, by a mean 1.6 to 1.9 eV a molecule (47% to 57% of the mean size). Their spread doesn't show this error, and how it's shared among the steps is unknown.", "That check is of clean faces. Among spectators only two values were checked, water's binding among O on Ru and CO's barrier to burning among O on Rh (with 0.44 of a layer, against the measured 0.5), and the mean absolute error was 0.18 eV (20% of the mean size) in rev-vdW-DF2, 0.33 (37%) in r²SCAN+rVV10, 0.18 (21%) in optB88-vdW and 0.27 (30%) in RPBE. These are too few for a pass.", "A lower arrangement may exist. A fragment that is no step's reactant has seldom had such a start.", "Of 161 random states and tops on covered faces, a search twice as long from another seed found one lower by over 0.1 eV for 29 (18%), by 1.12 eV at most, and only a higher one for 25. It found one for 1 of the 2 that had none.", "In 14 random cases with no spin in the narrower cells, VASP's r²SCAN+rVV10 gave the saddles' heights over their two ends within 0.008 eV of this program's on average (1.0% of their mean size), and 0.04 eV at worst."], "outcome": "The top is a saddle that was converged on DFT's forces, with a negative curvature along its mode. DFT relaxations from its two sides gave the structures before and after it. Those could stop at 0.05 eV/Å, so either may be a shelf and no true minimum.", "top_above_the_reactants_eV": {"covered": {"rev-vdW-DF2": 0.41, "r²SCAN+rVV10": 0.37, "optB88-vdW": 0.47, "RPBE": 0.77, "range": "0.40 eV, 79% of their mean size (0.10 eV without RPBE)"}}, "top_above_the_free_molecule_eV": {"covered": {"rev-vdW-DF2": -0.63, "r²SCAN+rVV10": -0.61, "optB88-vdW": -1.03, "RPBE": 2.01, "range": "3.04 eV, 284% of their mean size (0.42 eV without RPBE)", "signs": "differ, but only by RPBE's"}}, "entrance": "PET-MAD pressed the molecule through the layer onto the slab and lifted it off in several ways, and DFT relaxed only the highest point of the lowest one or two, with the height of its centre held and springs that keep its bonds from stretching far, which can raise it. A point whose layer then moved by over 0.8 Å is passed over, so the easiest way in may be lower. It lay 6.3 Å from the slab, and at -0.17 eV against the free molecule in rev-vdW-DF2. So no clear barrier over the gas was seen, but the potential may hide one further in. The layer moved by up to 0.5 Å in that relaxation, so a point further in may lie higher.", "rates": {"about": "By transition-state theory, at kT/h over the highest in free energy of the top and the two sides, with no tunnelling, diffusion or count of equivalent paths. Where two fragments meet, a constant is per site, and is to be multiplied by both coverages. The adsorbate's atoms vibrate harmonically on a rigid slab, with imaginary modes and those under 50 cm⁻¹ raised to that, which understates the entropy of what is loosely bound. They leave out the layer's own vibrations and the entropy of its arrangements. The products apart have no energy here, so no rise to them is counted.", "°C": [200, 300, 400], "forward": {"rev-vdW-DF2_zero_point_change_to_the_top_eV": 0.01, "rev-vdW-DF2_prefactor_over_the_top_at_300_°C_per_s": "3.3e+11", "log10_rate_constant_per_s": {"rev-vdW-DF2": [7.1, 7.8, 8.4], "r²SCAN+rVV10": [7.4, 8.1, 8.6], "optB88-vdW": [6.4, 7.3, 7.9], "RPBE": [3.2, 4.7, 5.7], "range": [4.2, 3.4, 2.9], "range_without_RPBE": [1.0, 0.8, 0.7]}}, "from_the_gas": {"about": "Of an ideal gas that is trapped at every collision, and then either leaves or takes this step, on 15 sites a nm². It assumes a free way to where the path begins, which may be a ready hole in the layer, so the real chance may be orders of magnitude lower.", "collisions_per_site_and_s_at_10_Pa": [5700.0, 5200.0, 4800.0], "log10_chance_per_collision_if_the_way_in_is_free": {"rev-vdW-DF2": [-1.9, -2.9, -3.6], "r²SCAN+rVV10": [-2.2, -3.1, -3.8], "optB88-vdW": [0.0, -0.1, -0.8], "RPBE": [-30.0, -26.1, -23.4], "range": [30.0, 26.0, 22.6], "range_without_RPBE": [2.2, 3.0, 3.0]}}}, "in_rev-vdW-DF2": {"apart": {"Al(CH3CH(CH2)CH3)3*": "Al to 1 Al"}, "along_the_path": {"before": {"eV_against_the_top_on_the_structures_mesh": -0.41, "parting_Al1–C28_Å": 2.04, "bonded": "Al to 1 Al"}, "top": {"eV_against_the_top_on_the_structures_mesh": 0.0, "parting_Al1–C28_Å": 2.41, "bonded": "Al to 2 Al; C to 1 Al"}, "after": {"eV_against_the_top_on_the_structures_mesh": -0.58, "parting_Al1–C28_Å": 4.23, "bonded": "Al to 3 Al; C to 1 Al"}}, "at_the_top": {"bonds_to_the_slab_Å": {"Al1–Al(s)": [2.6, 3.15], "C28–Al(s)": [2.22]}, "own_bonds_Å": {"Al1–C2": 2.02, "C2–C5": 1.53, "C5–C7": 1.53, "C5–C11": 1.53, "Al1–C15": 2.04, "C15–C18": 1.55, "C18–C20": 1.53, "C18–C24": 1.53, "Al1–C28": 2.41, "C28–C31": 1.55, "C31–C33": 1.54, "C31–C37": 1.52}, "bader_charge_e": "not given, as its basins were doubtful", "work_function_eV": {"the_layer_alone": 2.04, "with_it": 2.51}, "wavenumbers_cm-1": "63i 52 69 71 79 89 99 101 103 115 117 124 136 139 164 182 207 221 241 251 256 278 283 296 307 334 345 372 379 393 410 421 426 494 540 549 575 608 621 797 806 815 894 901 903 927 932 935 936 940 947 973 1005 1010 1030 1036 1050 1133 1142 1144 1150 1153 1155 1180 1186 1192 1283 1292 1294 1305 1312 1318 1336 1337 1340 1354 1354 1359 1369 1374 1383 1419 1427 1430 1434 1434 1436 1442 1444 1446 1449 1452 1454 2814 2832 2855 2864 2883 2893 2896 2900 2906 2907 2916 2923 2923 2927 2937 2965 2966 2977 2979 2981 2983 2984 2999 3001 3004 3008 3017", "to_the_nearest_spectators_Å": ["H30–H(l) 1.91", "H39–H(l) 2.06", "H6–H(l) 2.15"], "structure_Å": "Al1 0.00 0.00 2.22; C2 -1.19 0.31 3.82; H3 -0.65 0.14 4.77; H4 -1.80 -0.61 3.68; C5 -2.15 1.48 4.01; H6 -2.59 1.74 3.03; C7 -1.41 2.71 4.56; H8 -0.66 3.08 3.85; H9 -0.89 2.44 5.49; H10 -2.10 3.54 4.78; C11 -3.30 1.13 4.97; H12 -2.90 0.88 5.97; H13 -4.01 1.96 5.09; H14 -3.85 0.24 4.61; C15 1.09 -1.65 2.71; H16 0.77 -2.52 2.11; H17 2.13 -1.46 2.35; C18 1.12 -2.07 4.20; H19 0.96 -1.18 4.85; C20 0.00 -3.06 4.52; H21 -0.03 -3.30 5.59; H22 0.15 -3.99 3.96; H23 -0.98 -2.65 4.23; C24 2.48 -2.66 4.61; H25 3.28 -1.92 4.49; H26 2.73 -3.53 3.98; H27 2.47 -2.99 5.66; C28 1.68 1.73 2.27; H29 0.73 2.27 2.51; H30 2.30 2.56 1.86; C31 2.38 1.29 3.57; H32 1.80 0.47 4.04; C33 2.45 2.41 4.62; H34 3.11 3.22 4.28; H35 1.46 2.84 4.83; H36 2.86 2.03 5.57; C37 3.78 0.75 3.30; H38 4.42 1.54 2.86; H39 3.74 -0.08 2.57; H40 4.26 0.39 4.23; Al(s) -0.98 0.67 -0.10; Al(s) 1.98 1.28 0.12; H(l) 1.89 4.31 2.49; H(l) 5.74 -0.53 2.31; H(l) -3.62 3.53 2.42"}}, "notes": ["On the clean face's lowest proposed path DFT found no saddle, as it only falls towards the products, so there is no top to compare.", "In RPBE the reactant lies above the free molecule at this structure, so barriers and rates from that state mean little there."], "doubts": ["Some of these results are doubtful; see the notes after them."], "notes_on_the_results": {"doubts": ["In rev-vdW-DF2 1 of 5 starts of Al(CH3CH(CH2)CH3)3* didn't stay as they were. The lowest of those became Al(CH3CH(CH2)CH3)* + 2 CH3CH(CH2)CH3*, 0.41 eV below the given state, which may be short-lived.", "On PET-MAD 8 of 56 starts of Al(CH3CH(CH2)CH3)3* broke up, so it may split where it reaches the slab, as most of those starts put it in a ready hole in the layer. Its state is only the lowest that stayed whole.", "In rev-vdW-DF2 1 of 4 starts of Al(CH3CH(CH2)CH3)3* on the clean face didn't stay as they were. The lowest of those became Al(CH3CH(CH2)CH3)2* + CH3CH(CH2)CH3*, 0.08 eV above the given state, which may be short-lived.", "The top, with the layer, moves an atom of the slab by about 0.84 Å, so it doesn't simply lie on the face as that was cut."]}, "run_times": ["a search for a fragment's layers with the learned potential PET-MAD (300 atoms): 11,188 s on 16 vCPUs (AMD EPYC).", "anneals by molecular dynamics, and relaxations with a learned potential, and not DFT (167 atoms): 135 s on one shared H100.", "relaxations with a learned potential, and not DFT (167 atoms): 2 s on one shared H100.", "rev-vdW-DF2 relaxation of a slab in our DFT code, 5 runs (167 atoms): 201 to 330 s each on 16 vCPUs (AMD EPYC).", "rev-vdW-DF2 single point on a slab in our DFT code, with a search for lower electronic states, 2 runs (167 atoms): 53 to 248 s each on 16 vCPUs (AMD EPYC).", "a search for a fragment's poses with the learned potential PET-MAD (150 atoms): 2,524 s on 16 vCPUs (AMD EPYC).", "a search for a step's saddles with the learned potential PET-MAD, 2 runs (150 to 207 atoms): 2,842 to 6,253 s each on 16 vCPUs (AMD EPYC, Intel Xeon).", "a search for a fragment's poses among spectators with the learned potential PET-MAD (207 atoms): 4,698 s on 16 vCPUs (Intel Xeon).", "rev-vdW-DF2 search for a saddle and its ends in our DFT code, with the learned potential PET-MAD choosing the steps (207 atoms): 2,370 s on 16 vCPUs (Intel Xeon).", "r²SCAN+rVV10 single point on a slab in our DFT code, with a search for lower electronic states (167 atoms): 332 s on 16 vCPUs (AMD EPYC).", "optB88-vdW single point on a slab in our DFT code, with a search for lower electronic states (167 atoms): 127 s on 16 vCPUs (AMD EPYC).", "RPBE single point on a slab in our DFT code, with a search for lower electronic states (167 atoms): 90 s on 16 vCPUs (AMD EPYC).", "rev-vdW-DF2 single point on a slab in our DFT code, with a search for lower electronic states (207 atoms): 174 s on 32 vCPUs (AMD EPYC).", "r²SCAN+rVV10 single point on a slab in our DFT code, with a search for lower electronic states (207 atoms): 150 s on 32 vCPUs (AMD EPYC).", "optB88-vdW single point on a slab in our DFT code, with a search for lower electronic states (207 atoms): 110 s on 32 vCPUs (AMD EPYC).", "RPBE single point on a slab in our DFT code, with a search for lower electronic states (207 atoms): 43 s on 32 vCPUs (AMD EPYC).", "rev-vdW-DF2 force constants of an adsorbate by finite differences in our DFT code, 7 runs (207 atoms): 1,335 to 2,264 s each on 16 vCPUs (AMD EPYC, Intel Xeon)."]}